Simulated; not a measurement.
{"material": "NiGe on InGaAs₂(001)", "family": "semiconductors under one contact", "design": {"semiconductor": "InGaAs2", "face": "(001)", "contact": "NiGe"}, "name": "NiGe on InGaAs₂(001)", "semiconductor": "InGaAs2", "semiconductor_face": "(001)", "contact": "NiGe", "contact_structure": "MnP type", "contact_space_group": "Pnma", "spin": "none, so any magnetic order is left out", "terminating_element": null, "segregated_element": null, "method": "Periodic cells of alternating semiconductor and contact, each with two interfaces and its own orientation of the contact, which takes the strain. The learned potential PET-MAD chose each cell's endings and arrangement. Our DFT code then relaxed all but the semiconductor's middle in r²SCAN (PAW, 480 eV). A barrier joins r²SCAN's Fermi level to the bulk's HSE06 band edges through the electrostatic potential in that middle, with spin–orbit coupling in the valence edge. It and the interface energy are means of the cell's two interfaces. The interface energy is against the bulk semiconductor and the strained contact, whose strain energy is the learned potential's, at the chemical potentials given, which are in the middle of any range that is left free, and against the pure element for any added atoms. That with no reservoir has each cell at the potentials that favour it least, of those that the two crystals allow with the difference between the two mixed elements held as given. A relaxation has settled once its forces are under 0.12 eV/Å and the next step promises under 0.03 eV, or once they are under 0.35 eV/Å and two steps have gained under 0.03 eV.", "check_against_measurements": {"summary": "The calculated electron barriers were compared with 84 published values, for cleanly laid metals and a few silicides on 16 semiconductors, and their difference between two semiconductors under one contact was 0.42 eV off (root mean square), or 0.38 eV without two partly finished cases. Diamond, SiC, GaN and ZnO were then set aside, as their barriers had been 0.6 to 1.2 eV off in separate checks of changing the contact, and on the other eleven it was 0.30 eV off, against 0.58 eV for predicting none, with barriers that were 0.16 eV too low on average, and nearly 0.4 eV on ZnS, ZnTe and CdTe. The difference between two contacts on one III–V crystal was worse than predicting none, and so was that between two nitrides or other such compounds on Si or Ge. On Ge, counting a later comparison, six of the seven contacts that were calculated under 0.35 eV measure 0.49 to 0.60. The ordered alloys, InAs, GaSb, AlSb, AlP, BP, BAs, BeTe, CdSe, the polar faces of CdS, compound contacts on any of these but Si and Ge, hole barriers, interface energies and the effect of changing the face are unchecked.", "properties": {"electron barrier": {"bar": "missed, with an error in a change of 0.42 eV, against a bar of 0.40 and 1.50 for predicting no change, once two partly finished cases are counted", "least_change_taken_as_resolved": "0.45 eV"}}, "failed": {"a barrier's change between two contacts on one III–V crystal": "an error in a change of 0.22 eV, against a bar of 0.40 and 0.17 for predicting no change", "a barrier's change between two nitrides or other such compounds on Si or Ge": "an error in a change of 0.36 eV, against a bar of 0.40 and 0.26 for predicting no change"}}, "notes": ["arsenic's chemical potential is against its layers as r²SCAN relaxed them, which lie much further apart than in grey arsenic", "every interface is clean and at 0 K; the search lets the outer 3 to 4 Å of each crystal mix, which for a reactive metal can take up most or all of the contact, as that may be only 11 Å thick", "the search is short and can miss the lowest arrangement, and the barriers have no image lowering or band bending", "the k-mesh is shifted to leave out the zone's centre, so states at a band's very edge aren't sampled; a negative barrier means that the Fermi level lies in the band, and its size is rough", "VASP supplied the band edges' small steps from the k-mesh to the true extrema, and the spin–orbit shift", "the two mixed elements' chemical potentials differ as the energies of formation of InAs and GaAs do, or as nearly as the contact allows", "InGaAs₂ is an ordered crystal, which stands for the alloy with equal parts"], "caution": "Some of these results are doubtful; see the notes after them.", "electron_barrier_eV": -0.08, "hole_barrier_eV": 0.6, "hse06_band_gap_eV": 0.52, "interface_energy_J_per_m2": 1.14, "interface_energy_with_no_reservoir_J_per_m2": 1.44, "values_are": "means over the cells", "cells_without_a_result": 0, "barrier_standard_error_eV": 0.07, "barrier_standard_error_is": "from the 0.14 eV by which such a contact's cells usually scatter", "chemical_potentials_against_the_elements_eV": {"In": -0.36, "Ga": -0.49, "As": -0.36, "Ni": -0.26, "Ge": -0.26}, "cells": [{"contact_face": "(100)", "contact_strains_percent": [2.2, 1.2], "area_angstrom2": 103.5, "formula": "As55Ga24Ge60In26Ni70", "electron_barrier_eV": -0.18, "hole_barrier_eV": 0.7, "interface_energy_J_per_m2": 1.11, "rough_electron_barriers_at_the_semiconductors_upper_and_lower_faces_from_the_field_in_its_middle_eV": [-0.26, -0.1], "k_mesh": [4, 2, 1], "largest_force_eV_per_angstrom": 0.083, "relaxation_settled": true, "thickest_mixed_layer_angstrom": 0.0, "contact_atoms": 130, "contact_atoms_over_3.6_angstrom_from_the_semiconductors": 91, "structure_from_the_learned_potential": {"lattice_angstrom": [[4.154, 4.154, 0.0], [-12.462, 12.462, 0.0], [5.947, -2.706, 42.264]], "species": ["Ni", "Ni", "Ni", "Ni", "Ni", "Ni", "Ni", "Ni", "Ni", "Ni", "Ge", "Ge", "Ge", "Ge", "Ge", "Ge", "Ge", "Ge", "Ge", "Ge", "Ni", "Ni", "Ni", "Ni", "Ni", "Ni", "Ni", "Ni", "Ni", "Ni", "As", "As", "As", "As", "As", "As", "As", "In", "In", "In", "In", "In", "In", "As", "As", "As", "As", "As", "As", "Ga", "Ga", "Ga", "Ga", "Ga", "Ga", "As", "As", "As", "As", "As", "As", "In", "In", "In", "In", "In", "In", "As", "As", "As", "As", "As", "As", "Ga", "Ga", "Ga", "Ga", "Ga", "Ga", "As", "As", "As", "As", "As", "As", "In", "In", "In", "In", "In", "In", "As", "As", "As", "As", "As", "As", "Ga", "Ga", "Ga", "Ga", "Ga", "Ga", "As", "As", "As", "As", "As", "As", "In", "In", "In", "In", "In", "In", "As", "As", "As", "As", "As", "As", "Ga", "Ga", "Ga", "Ga", "Ga", "Ga", "As", "As", "In", "In", "As", "As", "As", "As", "Ni", "Ni", "Ni", "Ni", "Ni", "Ni", "Ni", "Ni", "Ni", "Ni", "Ge", "Ge", "Ge", "Ge", "Ge", "Ge", "Ge", "Ge", "Ge", "Ge", "Ni", "Ni", "Ni", "Ni", "Ni", "Ni", "Ni", "Ni", "Ni", "Ni", "Ge", "Ge", "Ge", "Ge", "Ge", "Ge", "Ge", "Ge", "Ge", "Ge", "Ni", "Ni", "Ni", "Ni", "Ni", "Ni", "Ni", "Ni", "Ni", "Ni", "Ge", "Ge", "Ge", "Ge", "Ge", "Ge", "Ge", "Ge", "Ge", "Ge", "Ni", "Ni", "Ni", "Ni", "Ni", "Ni", "Ni", "Ni", "Ni", "Ni", "Ge", "Ge", "Ge", "Ge", "Ge", "Ge", "Ge", "Ge", "Ge", "Ge", "Ni", "Ni", "Ni", "Ni", "Ni", "Ni", "Ni", "Ni", "Ni", "Ni", "Ge", "Ge", "Ge", "Ge", "Ge", "Ge", "Ge", "Ge", "Ge", "Ge"], "cartesian_positions_angstrom": [[-6.657, 7.404, -16.073], [-4.097, 4.772, -16.054], [-9.226, 9.873, -16.02], [-11.584, 12.365, -15.98], [-3.72, 7.837, -16.001], [-1.636, 2.512, -15.982], [1.243, 2.88, -15.969], [-6.244, 10.257, -15.965], [-1.23, 5.256, -15.94], [-8.75, 12.797, -15.904], [2.885, 4.531, -15.077], [-4.667, 11.859, -15.066], [-2.04, 9.448, -15.035], [0.413, 6.78, -14.917], [-7.159, 14.467, -14.802], [-3.016, 6.064, -14.465], [-10.411, 13.651, -14.375], [-8.031, 10.978, -14.386], [-5.469, 8.542, -14.37], [-0.463, 3.624, -14.23], [-2.969, 11.136, -13.556], [-3.252, 8.187, -13.546], [1.73, 3.354, -13.521], [-0.322, 8.528, -13.532], [-5.382, 13.449, -13.47], [-7.986, 16.353, -13.416], [-5.902, 10.744, -13.397], [-8.295, 13.053, -13.327], [-0.972, 5.799, -13.342], [2.154, 6.04, -13.316], [-7.432, 8.99, -12.421], [-2.44, 4.126, -12.33], [-4.096, 9.736, -12.12], [-10.215, 12.432, -11.997], [-1.703, 7.794, -11.889], [-6.654, 12.507, -11.802], [2.868, 4.228, -11.775], [-10.366, 14.509, -10.379], [-2.027, 2.219, -10.359], [-6.269, 10.308, -10.251], [-10.329, 10.44, -10.219], [-2.105, 10.055, -10.311], [-2.05, 5.816, -10.191], [-4.19, 6.235, -8.726], [0.045, 2.155, -8.721], [0.067, 6.182, -8.707], [-8.323, 14.566, -8.692], [-4.16, 10.409, -8.621], [-8.303, 10.382, -8.586], [-8.332, 8.308, -7.228], [-8.317, 12.508, -7.286], [-4.167, 4.144, -7.332], [-4.168, 8.33, -7.284], [0.005, 0.034, -7.351], [0.062, 4.154, -7.272], [-6.255, 12.466, -5.905], [-10.4, 12.477, -5.941], [-2.073, 8.292, -5.94], [-6.229, 8.298, -5.914], [2.116, 4.16, -5.923], [-2.072, 4.155, -5.955], [-6.231, 10.385, -4.323], [-10.385, 10.385, -4.323], [-2.077, 6.231, -4.323], [-6.231, 6.231, -4.323], [2.077, 2.077, -4.323], [-2.077, 2.077, -4.323], [-4.154, 10.385, -2.726], [-8.308, 10.385, -2.726], [0.0, 6.231, -2.726], [-4.154, 6.231, -2.726], [-8.308, 14.54, -2.726], [0.0, 2.077, -2.726], [-8.308, 8.308, -1.363], [-8.308, 12.462, -1.363], [-4.154, 4.154, -1.363], [-4.154, 8.308, -1.363], [0.0, 0.0, -1.363], [0.0, 4.154, -1.363], [-6.231, 12.462, 0.0], [-10.385, 12.462, 0.0], [-2.077, 8.308, 0.0], [-6.231, 8.308, 0.0], [2.077, 4.154, 0.0], [-2.077, 4.154, 0.0], [-6.231, 10.385, 1.597], [-10.385, 10.385, 1.597], [-2.077, 6.231, 1.597], [-6.231, 6.231, 1.597], [2.077, 2.077, 1.597], [-2.077, 2.077, 1.597], [-4.154, 10.385, 3.195], [-8.308, 10.385, 3.195], [0.0, 6.231, 3.195], [-4.154, 6.231, 3.195], [-8.308, 14.54, 3.195], [0.0, 2.077, 3.195], [-8.308, 8.308, 4.557], [-8.308, 12.462, 4.557], [-4.154, 4.154, 4.557], [-4.154, 8.308, 4.557], [0.0, 0.0, 4.557], [0.0, 4.154, 4.557], [-6.194, 12.401, 5.945], [-10.388, 12.468, 5.945], [-2.082, 8.297, 5.937], [-6.258, 8.371, 5.929], [2.048, 4.216, 5.955], [-2.055, 4.099, 5.913], [-2.175, 10.434, 7.447], [-2.005, 6.167, 7.471], [-10.281, 10.347, 7.473], [1.946, 2.123, 7.494], [-6.179, 10.378, 7.632], [1.997, 6.266, 7.621], [-8.313, 14.466, 8.864], [-4.182, 6.132, 8.88], [-0.08, 2.044, 9.25], [-4.128, 10.368, 9.25], [-8.255, 10.44, 9.256], [-0.03, 6.115, 9.261], [-3.933, 8.126, 10.164], [-8.238, 16.409, 10.202], [-0.173, 8.306, 10.282], [-8.374, 12.614, 10.386], [-7.893, 9.847, 11.609], [-0.262, 2.583, 11.663], [-10.456, 12.622, 11.743], [-2.614, 4.993, 11.857], [-4.526, 10.967, 11.884], [0.597, 5.707, 11.912], [-2.12, 8.316, 11.999], [-5.457, 7.654, 12.019], [2.979, 3.514, 12.315], [-6.97, 13.305, 12.317], [1.468, 1.885, 13.235], [-3.535, 6.703, 13.202], [-8.618, 11.709, 13.259], [-6.25, 9.419, 13.248], [-1.016, 4.145, 13.282], [0.068, 8.02, 13.294], [-2.365, 10.256, 13.29], [-7.326, 15.406, 13.34], [-4.915, 13.065, 13.372], [2.739, 5.566, 13.396], [-4.065, 8.86, 14.223], [-1.422, 6.36, 14.267], [-8.898, 13.872, 14.315], [-6.521, 11.451, 14.337], [1.065, 3.933, 14.393], [-7.336, 8.013, 14.802], [0.263, 0.602, 14.871], [-2.348, 3.07, 14.857], [-4.775, 5.56, 14.85], [-9.772, 10.591, 14.95], [-3.201, 7.164, 15.79], [-5.714, 9.63, 15.81], [1.854, 2.189, 15.86], [-0.725, 4.682, 15.853], [-8.192, 12.189, 15.903], [-2.785, 10.064, 15.847], [-0.299, 7.588, 15.904], [-7.752, 15.092, 15.95], [-5.288, 12.592, 15.94], [2.28, 5.117, 15.955], [-7.816, 10.026, 16.912], [-10.305, 12.534, 16.96], [-0.303, 2.567, 16.925], [-2.842, 5.043, 16.893], [-5.336, 7.521, 16.86], [-4.493, 10.837, 17.417], [-6.978, 13.365, 17.499], [3.0, 3.394, 17.498], [0.497, 5.882, 17.451], [-2.024, 8.358, 17.428], [-6.096, 9.234, 18.424], [-8.574, 11.741, 18.468], [1.387, 1.792, 18.468], [-1.117, 4.278, 18.445], [-3.627, 6.757, 18.421], [-4.841, 12.964, 18.515], [-7.341, 15.485, 18.549], [2.622, 5.528, 18.525], [0.109, 8.011, 18.502], [-2.367, 10.489, 18.479], [-6.443, 11.362, 19.495], [-8.948, 13.87, 19.524], [1.008, 3.918, 19.512], [-1.494, 6.405, 19.491], [-3.969, 8.887, 19.478], [-7.278, 8.045, 20.05], [-9.769, 10.533, 20.065], [0.181, 0.589, 20.073], [-2.324, 3.087, 20.057], [-4.815, 5.571, 20.048], [-5.669, 9.659, 21.042], [-8.156, 12.144, 21.041], [1.791, 2.192, 21.048], [-0.715, 4.692, 21.044], [-3.209, 7.18, 21.038], [-5.25, 12.557, 21.11], [-7.742, 15.07, 21.118], [2.204, 5.114, 21.119], [-0.302, 7.597, 21.107], [-2.79, 10.074, 21.104], [-7.798, 10.014, 22.093], [-10.285, 12.521, 22.094], [-0.336, 2.558, 22.108], [-2.848, 5.053, 22.102], [-5.34, 7.534, 22.103], [-4.493, 10.854, 22.666], [-6.958, 13.343, 22.645], [2.992, 3.384, 22.646], [0.487, 5.887, 22.655], [-2.024, 8.367, 22.656], [-6.103, 9.26, 23.663], [-8.559, 11.733, 23.632], [1.388, 1.762, 23.638], [-1.113, 4.281, 23.627], [-3.642, 6.758, 23.655], [-4.827, 12.992, 23.72], [-7.336, 15.477, 23.691], [2.626, 5.496, 23.708], [0.098, 8.02, 23.706], [-2.372, 10.496, 23.722], [-6.448, 11.394, 24.718], [-8.915, 13.872, 24.65], [1.02, 3.87, 24.704], [-1.515, 6.408, 24.685], [-3.973, 8.897, 24.709], [-7.276, 8.052, 25.278], [-9.781, 10.583, 25.239], [0.194, 0.531, 25.247], [-2.324, 3.075, 25.211], [-4.85, 5.558, 25.276]]}, "structure_relaxed_in_r2scan": {"lattice_angstrom": [[4.154, 4.154, 0.0], [-12.462, 12.462, 0.0], [5.948, -2.617, 42.153]], "species": ["Ni", "Ni", "Ni", "Ni", "Ni", "Ni", "Ni", "Ni", "Ni", "Ni", "Ge", "Ge", "Ge", "Ge", "Ge", "Ge", "Ge", "Ge", "Ge", "Ge", "Ni", "Ni", "Ni", "Ni", "Ni", "Ni", "Ni", "Ni", "Ni", "Ni", "As", "As", "As", "As", "As", "As", "As", "In", "In", "In", "In", "In", "In", "As", "As", "As", "As", "As", "As", "Ga", "Ga", "Ga", "Ga", "Ga", "Ga", "As", "As", "As", "As", "As", "As", "In", "In", "In", "In", "In", "In", "As", "As", "As", "As", "As", "As", "Ga", "Ga", "Ga", "Ga", "Ga", "Ga", "As", "As", "As", "As", "As", "As", "In", "In", "In", "In", "In", "In", "As", "As", "As", "As", "As", "As", "Ga", "Ga", "Ga", "Ga", "Ga", "Ga", "As", "As", "As", "As", "As", "As", "In", "In", "In", "In", "In", "In", "As", "As", "As", "As", "As", "As", "Ga", "Ga", "Ga", "Ga", "Ga", "Ga", "As", "As", "In", "In", "As", "As", "As", "As", "Ni", "Ni", "Ni", "Ni", "Ni", "Ni", "Ni", "Ni", "Ni", "Ni", "Ge", "Ge", "Ge", "Ge", "Ge", "Ge", "Ge", "Ge", "Ge", "Ge", "Ni", "Ni", "Ni", "Ni", "Ni", "Ni", "Ni", "Ni", "Ni", "Ni", "Ge", "Ge", "Ge", "Ge", "Ge", "Ge", "Ge", "Ge", "Ge", "Ge", "Ni", "Ni", "Ni", "Ni", "Ni", "Ni", "Ni", "Ni", "Ni", "Ni", "Ge", "Ge", "Ge", "Ge", "Ge", "Ge", "Ge", "Ge", "Ge", "Ge", "Ni", "Ni", "Ni", "Ni", "Ni", "Ni", "Ni", "Ni", "Ni", "Ni", "Ge", "Ge", "Ge", "Ge", "Ge", "Ge", "Ge", "Ge", "Ge", "Ge", "Ni", "Ni", "Ni", "Ni", "Ni", "Ni", "Ni", "Ni", "Ni", "Ni", "Ge", "Ge", "Ge", "Ge", "Ge", "Ge", "Ge", "Ge", "Ge", "Ge"], "cartesian_positions_angstrom": [[-6.631, 7.324, -15.94], [-4.095, 4.702, -15.994], [-9.217, 9.762, -15.913], [-11.581, 12.316, -15.919], [-3.732, 7.768, -15.919], [-1.609, 2.44, -15.909], [1.236, 2.812, -15.878], [-6.21, 10.134, -15.853], [-1.217, 5.162, -15.872], [-8.748, 12.717, -15.838], [2.9, 4.456, -15.009], [-4.638, 11.748, -14.936], [-2.029, 9.372, -14.974], [0.412, 6.707, -14.879], [-7.172, 14.39, -14.74], [-3.004, 5.972, -14.428], [-10.405, 13.596, -14.313], [-8.014, 10.922, -14.32], [-5.428, 8.404, -14.227], [-0.445, 3.587, -14.125], [-2.949, 11.018, -13.32], [-3.107, 8.05, -13.474], [1.756, 3.301, -13.43], [-0.287, 8.446, -13.487], [-5.392, 13.38, -13.406], [-7.962, 16.255, -13.358], [-5.907, 10.603, -13.299], [-8.32, 12.968, -13.26], [-1.007, 5.803, -13.254], [2.142, 6.024, -13.29], [-7.473, 8.938, -12.294], [-2.43, 4.075, -12.266], [-4.22, 9.44, -12.079], [-10.25, 12.441, -11.928], [-1.603, 7.991, -11.741], [-6.664, 12.46, -11.746], [2.906, 4.265, -11.739], [-10.419, 14.565, -10.387], [-2.067, 2.181, -10.303], [-6.294, 10.322, -10.154], [-10.342, 10.426, -10.206], [-2.093, 10.6, -10.607], [-2.035, 5.883, -10.234], [-4.212, 6.281, -8.801], [0.017, 2.179, -8.685], [0.036, 6.175, -8.655], [-8.351, 14.574, -8.689], [-4.078, 10.468, -8.7], [-8.34, 10.395, -8.526], [-8.32, 8.293, -7.222], [-8.327, 12.53, -7.266], [-4.202, 4.194, -7.373], [-4.128, 8.355, -7.366], [-0.006, 0.036, -7.348], [0.036, 4.16, -7.229], [-6.254, 12.467, -5.899], [-10.414, 12.479, -5.928], [-2.083, 8.308, -5.95], [-6.196, 8.309, -5.935], [2.113, 4.163, -5.909], [-2.107, 4.167, -5.958], [-6.231, 10.385, -4.323], [-10.385, 10.385, -4.323], [-2.077, 6.231, -4.323], [-6.231, 6.231, -4.323], [2.077, 2.077, -4.323], [-2.077, 2.077, -4.323], [-4.154, 10.385, -2.726], [-8.308, 10.385, -2.726], [0.0, 6.231, -2.726], [-4.154, 6.231, -2.726], [-8.308, 14.54, -2.726], [0.0, 2.077, -2.726], [-8.308, 8.308, -1.363], [-8.308, 12.462, -1.363], [-4.154, 4.154, -1.363], [-4.154, 8.308, -1.363], [0.0, 0.0, -1.363], [0.0, 4.154, -1.363], [-6.231, 12.462, 0.0], [-10.385, 12.462, 0.0], [-2.077, 8.308, 0.0], [-6.231, 8.308, 0.0], [2.077, 4.154, 0.0], [-2.077, 4.154, 0.0], [-6.231, 10.385, 1.597], [-10.385, 10.385, 1.597], [-2.077, 6.231, 1.597], [-6.231, 6.231, 1.597], [2.077, 2.077, 1.597], [-2.077, 2.077, 1.597], [-4.154, 10.385, 3.195], [-8.308, 10.385, 3.195], [0.0, 6.231, 3.195], [-4.154, 6.231, 3.195], [-8.308, 14.54, 3.195], [0.0, 2.077, 3.195], [-8.308, 8.308, 4.557], [-8.308, 12.462, 4.557], [-4.154, 4.154, 4.557], [-4.154, 8.308, 4.557], [0.0, 0.0, 4.557], [0.0, 4.154, 4.557], [-6.208, 12.41, 5.926], [-10.384, 12.474, 5.931], [-2.088, 8.281, 5.933], [-6.25, 8.357, 5.928], [2.058, 4.216, 5.936], [-2.061, 4.096, 5.906], [-2.166, 10.408, 7.468], [-2.01, 6.153, 7.495], [-10.265, 10.352, 7.474], [1.959, 2.128, 7.497], [-6.217, 10.384, 7.63], [2.003, 6.26, 7.635], [-8.293, 14.507, 8.851], [-4.184, 6.073, 8.933], [-0.06, 2.066, 9.24], [-4.153, 10.409, 9.223], [-8.276, 10.441, 9.275], [-0.033, 6.105, 9.263], [-4.038, 8.155, 10.104], [-8.198, 16.446, 10.222], [-0.172, 8.254, 10.4], [-8.399, 12.634, 10.367], [-7.916, 9.908, 11.671], [-0.2, 2.616, 11.672], [-10.422, 12.63, 11.8], [-2.582, 5.028, 11.909], [-4.508, 10.948, 11.922], [0.665, 5.791, 11.962], [-2.282, 8.289, 11.966], [-5.546, 7.648, 11.966], [3.061, 3.534, 12.345], [-6.952, 13.227, 12.297], [1.513, 1.958, 13.228], [-3.632, 6.717, 13.178], [-8.601, 11.684, 13.274], [-6.233, 9.401, 13.261], [-0.927, 4.199, 13.272], [-0.145, 8.12, 13.134], [-2.344, 10.214, 13.278], [-7.299, 15.299, 13.35], [-4.909, 13.033, 13.397], [2.787, 5.593, 13.385], [-4.073, 8.853, 14.234], [-1.47, 6.369, 14.208], [-8.893, 13.832, 14.349], [-6.502, 11.435, 14.336], [1.116, 3.979, 14.372], [-7.32, 8.009, 14.82], [0.307, 0.596, 14.82], [-2.353, 3.117, 14.766], [-4.796, 5.559, 14.884], [-9.754, 10.556, 14.975], [-3.193, 7.164, 15.784], [-5.712, 9.63, 15.817], [1.858, 2.204, 15.836], [-0.724, 4.712, 15.812], [-8.169, 12.145, 15.912], [-2.805, 10.056, 15.849], [-0.288, 7.572, 15.837], [-7.725, 15.115, 15.945], [-5.26, 12.546, 15.943], [2.306, 5.178, 15.918], [-7.803, 10.01, 16.918], [-10.282, 12.548, 16.927], [-0.284, 2.602, 16.87], [-2.835, 5.04, 16.844], [-5.324, 7.518, 16.853], [-4.481, 10.82, 17.454], [-6.962, 13.374, 17.486], [3.007, 3.426, 17.465], [0.507, 5.894, 17.425], [-2.003, 8.348, 17.418], [-6.083, 9.216, 18.427], [-8.569, 11.753, 18.454], [1.394, 1.805, 18.434], [-1.119, 4.28, 18.409], [-3.611, 6.736, 18.409], [-4.841, 12.959, 18.499], [-7.338, 15.506, 18.508], [2.639, 5.558, 18.465], [0.13, 8.024, 18.462], [-2.337, 10.472, 18.465], [-6.44, 11.346, 19.483], [-8.95, 13.884, 19.496], [1.013, 3.93, 19.465], [-1.474, 6.405, 19.461], [-3.956, 8.871, 19.467], [-7.265, 8.032, 20.046], [-9.769, 10.538, 20.045], [0.185, 0.608, 20.048], [-2.312, 3.096, 20.04], [-4.795, 5.559, 20.051], [-5.644, 9.656, 21.052], [-8.143, 12.155, 21.02], [1.798, 2.219, 21.034], [-0.691, 4.709, 21.036], [-3.183, 7.175, 21.038], [-5.238, 12.554, 21.077], [-7.739, 15.086, 21.073], [2.198, 5.118, 21.077], [-0.292, 7.579, 21.089], [-2.778, 10.062, 21.09], [-7.779, 10.026, 22.057], [-10.27, 12.542, 22.05], [-0.328, 2.569, 22.066], [-2.833, 5.051, 22.077], [-5.315, 7.526, 22.085], [-4.465, 10.867, 22.658], [-6.942, 13.361, 22.613], [3.013, 3.402, 22.622], [0.507, 5.899, 22.648], [-2.007, 8.36, 22.654], [-6.087, 9.26, 23.653], [-8.552, 11.74, 23.615], [1.392, 1.77, 23.626], [-1.1, 4.286, 23.627], [-3.634, 6.74, 23.671], [-4.817, 13.009, 23.689], [-7.314, 15.489, 23.655], [2.646, 5.51, 23.681], [0.111, 8.029, 23.707], [-2.344, 10.484, 23.71], [-6.432, 11.409, 24.665], [-8.909, 13.879, 24.596], [1.03, 3.89, 24.656], [-1.501, 6.399, 24.674], [-3.966, 8.885, 24.685], [-7.279, 8.064, 25.259], [-9.765, 10.587, 25.208], [0.187, 0.535, 25.219], [-2.303, 3.082, 25.198], [-4.842, 5.536, 25.296]]}}, {"contact_face": "(100)", "contact_strains_percent": [4.7, -1.2], "area_angstrom2": 103.5, "formula": "As54Ga25Ge60In24Ni70", "electron_barrier_eV": -0.1, "hole_barrier_eV": 0.62, "interface_energy_J_per_m2": 1.17, "rough_electron_barriers_at_the_semiconductors_upper_and_lower_faces_from_the_field_in_its_middle_eV": [-0.04, -0.15], "k_mesh": [4, 2, 1], "largest_force_eV_per_angstrom": 0.064, "relaxation_settled": true, "thickest_mixed_layer_angstrom": 0.0, "contact_atoms": 130, "contact_atoms_over_3.6_angstrom_from_the_semiconductors": 93, "structure_from_the_learned_potential": {"lattice_angstrom": [[4.154, 8.308, 0.0], [-8.308, 8.308, 0.0], [-1.643, -1.893, 42.107]], "species": ["Ni", "Ni", "Ni", "Ni", "Ni", "Ni", "Ni", "Ni", "Ni", "Ni", "Ge", "Ge", "Ge", "Ge", "Ge", "Ge", "Ge", "Ge", "Ge", "Ge", "Ni", "Ni", "Ni", "Ni", "Ni", "Ni", "Ni", "Ni", "Ni", "Ni", "Ga", "As", "As", "As", "As", "As", "As", "In", "In", "In", "In", "In", "In", "As", "As", "As", "As", "As", "As", "Ga", "Ga", "Ga", "Ga", "Ga", "Ga", "As", "As", "As", "As", "As", "As", "In", "In", "In", "In", "In", "In", "As", "As", "As", "As", "As", "As", "Ga", "Ga", "Ga", "Ga", "Ga", "Ga", "As", "As", "As", "As", "As", "As", "In", "In", "In", "In", "In", "In", "As", "As", "As", "As", "As", "As", "Ga", "Ga", "Ga", "Ga", "Ga", "Ga", "As", "As", "As", "As", "As", "As", "In", "In", "In", "In", "In", "In", "As", "As", "As", "As", "As", "As", "Ga", "Ga", "Ga", "Ga", "Ga", "Ga", "As", "As", "As", "As", "As", "As", "Ni", "Ni", "Ni", "Ni", "Ni", "Ni", "Ni", "Ni", "Ni", "Ni", "Ge", "Ge", "Ge", "Ge", "Ge", "Ge", "Ge", "Ge", "Ge", "Ge", "Ni", "Ni", "Ni", "Ni", "Ni", "Ni", "Ni", "Ni", "Ni", "Ni", "Ge", "Ge", "Ge", "Ge", "Ge", "Ge", "Ge", "Ge", "Ge", "Ge", "Ni", "Ni", "Ni", "Ni", "Ni", "Ni", "Ni", "Ni", "Ni", "Ni", "Ge", "Ge", "Ge", "Ge", "Ge", "Ge", "Ge", "Ge", "Ge", "Ge", "Ni", "Ni", "Ni", "Ni", "Ni", "Ni", "Ni", "Ni", "Ni", "Ni", "Ge", "Ge", "Ge", "Ge", "Ge", "Ge", "Ge", "Ge", "Ge", "Ge", "Ni", "Ni", "Ni", "Ni", "Ni", "Ni", "Ni", "Ni", "Ni", "Ni", "Ge", "Ge", "Ge", "Ge", "Ge", "Ge", "Ge", "Ge", "Ge", "Ge"], "cartesian_positions_angstrom": [[-4.502, 12.143, -15.939], [-3.676, 8.588, -15.926], [-1.972, 2.131, -15.965], [3.047, 7.111, -15.902], [-1.686, 11.173, -15.88], [-0.88, 7.754, -15.882], [-7.502, 9.419, -15.889], [-2.792, 5.472, -15.827], [-0.07, 4.491, -15.824], [-2.554, 14.466, -15.715], [1.286, 8.476, -15.007], [-5.268, 10.061, -14.977], [2.106, 5.212, -14.811], [0.51, 11.7, -14.855], [-4.515, 6.698, -14.652], [-2.034, 9.242, -14.421], [-0.395, 2.511, -14.305], [-2.89, 12.476, -14.208], [-1.142, 5.97, -14.187], [-3.672, 16.0, -14.115], [-5.121, 11.891, -13.518], [-4.133, 8.717, -13.37], [2.404, 7.223, -13.392], [-1.168, 11.109, -13.368], [-0.294, 8.067, -13.326], [0.482, 4.424, -13.305], [1.614, 10.192, -13.355], [-6.864, 9.75, -13.365], [-3.372, 5.106, -13.261], [-6.197, 6.095, -13.019], [-4.364, 13.923, -12.461], [-1.588, 4.028, -12.138], [-2.266, 8.208, -11.974], [-5.828, 8.324, -11.903], [-0.843, 12.681, -11.761], [1.348, 8.39, -11.733], [-6.325, 12.231, -11.631], [-1.925, 10.386, -10.499], [-2.193, 6.057, -10.362], [-2.073, 2.177, -10.234], [-2.141, 14.531, -10.251], [1.977, 6.232, -10.236], [-6.188, 10.179, -10.009], [-3.964, 10.419, -8.714], [-4.212, 14.572, -8.661], [-0.118, 6.216, -8.682], [-0.021, 10.429, -8.668], [-4.186, 6.256, -8.658], [-0.034, 2.026, -8.596], [-0.031, 12.49, -7.285], [-4.078, 8.342, -7.309], [-4.149, 12.457, -7.308], [0.003, -0.015, -7.22], [-0.015, 4.167, -7.281], [-0.003, 8.316, -7.326], [-2.095, 12.471, -5.922], [-6.182, 8.315, -5.942], [2.078, 4.152, -5.944], [2.058, 8.296, -5.924], [-2.097, 4.152, -5.93], [-2.042, 8.31, -5.92], [-2.077, 10.385, -4.323], [-2.077, 14.54, -4.323], [-6.231, 10.385, -4.323], [2.077, 6.231, -4.323], [2.077, 10.385, -4.323], [-2.077, 6.231, -4.323], [0.0, 10.385, -2.726], [-4.154, 6.231, -2.726], [-4.154, 10.385, -2.726], [-4.154, 14.54, -2.726], [0.0, 2.077, -2.726], [0.0, 6.231, -2.726], [0.0, 12.462, -1.363], [-4.154, 8.308, -1.363], [-4.154, 12.462, -1.363], [0.0, 0.0, -1.363], [0.0, 4.154, -1.363], [0.0, 8.308, -1.363], [-2.077, 12.462, 0.0], [-6.231, 8.308, 0.0], [2.077, 4.154, 0.0], [2.077, 8.308, 0.0], [-2.077, 4.154, 0.0], [-2.077, 8.308, 0.0], [-2.077, 10.385, 1.597], [-2.077, 14.54, 1.597], [-6.231, 10.385, 1.597], [2.077, 6.231, 1.597], [2.077, 10.385, 1.597], [-2.077, 6.231, 1.597], [0.0, 10.385, 3.195], [-4.154, 6.231, 3.195], [-4.154, 10.385, 3.195], [-4.154, 14.54, 3.195], [0.0, 2.077, 3.195], [0.0, 6.231, 3.195], [0.0, 12.462, 4.557], [-4.154, 8.308, 4.557], [-4.154, 12.462, 4.557], [0.0, 0.0, 4.557], [0.0, 4.154, 4.557], [0.0, 8.308, 4.557], [-2.08, 12.461, 5.934], [-6.228, 8.293, 5.95], [2.075, 4.109, 5.925], [2.072, 8.328, 5.908], [-2.074, 4.172, 5.945], [-2.07, 8.304, 5.93], [2.054, 6.226, 7.436], [-2.062, 10.381, 7.514], [2.056, 10.391, 7.519], [-2.086, 14.522, 7.551], [-2.043, 6.253, 7.552], [-6.226, 10.36, 7.562], [-4.24, 14.491, 9.089], [-0.034, 2.054, 9.118], [-4.14, 6.18, 9.12], [0.079, 6.285, 9.134], [-4.107, 10.366, 9.152], [-0.01, 10.385, 9.166], [-0.03, 4.186, 10.416], [4.025, 8.238, 10.422], [-4.208, 8.259, 10.451], [-4.174, 12.454, 10.508], [-0.009, 8.343, 10.543], [-4.055, 4.115, 10.551], [-2.059, 13.04, 11.714], [-6.271, 11.973, 11.742], [-6.38, 8.334, 11.809], [-2.121, 7.894, 11.842], [-1.963, 4.268, 11.91], [2.115, 8.911, 12.046], [-0.092, 8.376, 13.139], [-4.358, 16.168, 13.129], [-5.912, 6.539, 13.201], [-6.553, 10.154, 13.237], [0.81, 4.927, 13.264], [-1.276, 2.507, 13.256], [-0.969, 11.836, 13.332], [-1.875, 6.104, 13.327], [-3.526, 12.631, 13.446], [-2.713, 9.394, 13.461], [1.684, 6.998, 13.992], [0.709, 10.409, 14.162], [-4.043, 5.466, 14.163], [-4.885, 8.688, 14.164], [-5.729, 12.075, 14.302], [-0.891, 4.463, 14.756], [-3.421, 14.601, 14.743], [0.047, 1.258, 14.766], [-1.617, 7.894, 14.879], [-2.488, 11.212, 14.92], [0.582, 8.491, 15.733], [-5.298, 6.883, 15.75], [-6.114, 10.13, 15.781], [3.208, 7.581, 15.77], [-0.282, 11.888, 15.814], [1.343, 5.221, 15.801], [-1.734, 2.5, 15.828], [-2.5, 5.881, 15.871], [-4.157, 12.617, 15.911], [-3.326, 9.22, 15.925], [-1.098, 9.852, 16.881], [-1.973, 13.214, 16.862], [-7.009, 8.176, 16.825], [0.5, 3.205, 16.834], [-0.306, 6.535, 16.874], [-3.669, 7.348, 17.388], [-4.493, 10.688, 17.398], [-5.338, 14.047, 17.393], [2.151, 9.002, 17.397], [-2.792, 4.031, 17.394], [-0.019, 8.378, 18.415], [-0.836, 11.734, 18.399], [-5.849, 6.752, 18.395], [-6.68, 10.045, 18.384], [0.804, 5.053, 18.404], [-2.79, 9.345, 18.457], [-3.639, 12.69, 18.444], [3.851, 7.693, 18.451], [-1.125, 2.688, 18.441], [-1.961, 6.037, 18.451], [0.837, 10.377, 19.456], [-4.153, 5.411, 19.455], [-4.981, 8.726, 19.451], [-5.818, 12.033, 19.449], [1.664, 7.05, 19.47], [-1.664, 7.891, 20.006], [-2.49, 11.219, 19.975], [-3.318, 14.539, 19.998], [0.007, 1.239, 20.0], [-0.837, 4.559, 19.995], [0.526, 8.524, 21.008], [-0.305, 11.843, 20.988], [-5.284, 6.869, 21.007], [-6.118, 10.179, 21.001], [1.358, 5.19, 21.0], [-3.353, 9.236, 21.052], [-4.177, 12.543, 21.036], [3.308, 7.561, 21.058], [-1.683, 2.57, 21.05], [-2.519, 5.907, 21.054], [-1.17, 9.858, 22.053], [-1.985, 13.179, 22.048], [-6.967, 8.195, 22.076], [0.501, 3.201, 22.056], [-0.326, 6.53, 22.064], [-3.652, 7.383, 22.605], [-4.498, 10.693, 22.597], [-5.302, 13.995, 22.589], [2.173, 9.02, 22.598], [-2.832, 4.028, 22.584], [-0.009, 8.412, 23.588], [-0.886, 11.698, 23.61], [-5.835, 6.722, 23.615], [-6.669, 10.065, 23.61], [0.822, 5.057, 23.595], [-2.813, 9.405, 23.66], [-3.611, 12.654, 23.647], [3.857, 7.673, 23.652], [-1.139, 2.702, 23.651], [-1.975, 6.011, 23.638], [0.824, 10.42, 24.665], [-4.146, 5.354, 24.626], [-5.009, 8.7, 24.701], [-5.776, 12.068, 24.675], [1.673, 7.052, 24.633], [-1.693, 7.895, 25.134], [-2.492, 11.273, 25.261], [-3.329, 14.479, 25.205], [-0.022, 1.251, 25.197], [-0.821, 4.548, 25.173]]}, "structure_relaxed_in_r2scan": {"lattice_angstrom": [[4.154, 8.308, 0.0], [-8.308, 8.308, 0.0], [-1.63, -1.89, 42.132]], "species": ["Ni", "Ni", "Ni", "Ni", "Ni", "Ni", "Ni", "Ni", "Ni", "Ni", "Ge", "Ge", "Ge", "Ge", "Ge", "Ge", "Ge", "Ge", "Ge", "Ge", "Ni", "Ni", "Ni", "Ni", "Ni", "Ni", "Ni", "Ni", "Ni", "Ni", "Ga", "As", "As", "As", "As", "As", "As", "In", "In", "In", "In", "In", "In", "As", "As", "As", "As", "As", "As", "Ga", "Ga", "Ga", "Ga", "Ga", "Ga", "As", "As", "As", "As", "As", "As", "In", "In", "In", "In", "In", "In", "As", "As", "As", "As", "As", "As", "Ga", "Ga", "Ga", "Ga", "Ga", "Ga", "As", "As", "As", "As", "As", "As", "In", "In", "In", "In", "In", "In", "As", "As", "As", "As", "As", "As", "Ga", "Ga", "Ga", "Ga", "Ga", "Ga", "As", "As", "As", "As", "As", "As", "In", "In", "In", "In", "In", "In", "As", "As", "As", "As", "As", "As", "Ga", "Ga", "Ga", "Ga", "Ga", "Ga", "As", "As", "As", "As", "As", "As", "Ni", "Ni", "Ni", "Ni", "Ni", "Ni", "Ni", "Ni", "Ni", "Ni", "Ge", "Ge", "Ge", "Ge", "Ge", "Ge", "Ge", "Ge", "Ge", "Ge", "Ni", "Ni", "Ni", "Ni", "Ni", "Ni", "Ni", "Ni", "Ni", "Ni", "Ge", "Ge", "Ge", "Ge", "Ge", "Ge", "Ge", "Ge", "Ge", "Ge", "Ni", "Ni", "Ni", "Ni", "Ni", "Ni", "Ni", "Ni", "Ni", "Ni", "Ge", "Ge", "Ge", "Ge", "Ge", "Ge", "Ge", "Ge", "Ge", "Ge", "Ni", "Ni", "Ni", "Ni", "Ni", "Ni", "Ni", "Ni", "Ni", "Ni", "Ge", "Ge", "Ge", "Ge", "Ge", "Ge", "Ge", "Ge", "Ge", "Ge", "Ni", "Ni", "Ni", "Ni", "Ni", "Ni", "Ni", "Ni", "Ni", "Ni", "Ge", "Ge", "Ge", "Ge", "Ge", "Ge", "Ge", "Ge", "Ge", "Ge"], "cartesian_positions_angstrom": [[-4.482, 12.151, -15.917], [-3.656, 8.577, -15.902], [-1.961, 2.124, -15.949], [3.039, 7.11, -15.916], [-1.714, 11.192, -15.88], [-0.905, 7.744, -15.88], [-7.51, 9.439, -15.898], [-2.777, 5.443, -15.819], [-0.098, 4.472, -15.832], [-2.584, 14.436, -15.721], [1.26, 8.461, -15.02], [-5.246, 10.067, -14.985], [2.089, 5.187, -14.826], [0.489, 11.682, -14.862], [-4.531, 6.67, -14.683], [-2.02, 9.246, -14.404], [-0.395, 2.487, -14.265], [-2.883, 12.463, -14.167], [-1.137, 5.949, -14.165], [-3.672, 16.01, -14.136], [-5.131, 11.9, -13.499], [-4.17, 8.657, -13.351], [2.415, 7.225, -13.43], [-1.18, 11.107, -13.339], [-0.296, 8.015, -13.309], [0.486, 4.406, -13.292], [1.621, 10.165, -13.367], [-6.841, 9.72, -13.397], [-3.378, 5.074, -13.278], [-6.206, 6.13, -13.021], [-4.371, 13.938, -12.489], [-1.566, 4.084, -12.088], [-2.288, 8.2, -11.985], [-5.87, 8.338, -11.864], [-0.841, 12.704, -11.742], [1.379, 8.363, -11.745], [-6.311, 12.285, -11.596], [-1.932, 10.399, -10.548], [-2.165, 6.073, -10.351], [-2.069, 2.161, -10.27], [-2.133, 14.538, -10.241], [1.961, 6.257, -10.2], [-6.19, 10.214, -10.016], [-3.958, 10.423, -8.713], [-4.207, 14.57, -8.645], [-0.12, 6.226, -8.633], [-0.019, 10.42, -8.686], [-4.179, 6.258, -8.646], [-0.042, 2.022, -8.592], [-0.032, 12.477, -7.294], [-4.072, 8.347, -7.31], [-4.147, 12.455, -7.305], [0.01, -0.014, -7.216], [-0.023, 4.157, -7.272], [0.002, 8.331, -7.314], [-2.093, 12.47, -5.917], [-6.177, 8.32, -5.936], [2.077, 4.15, -5.939], [2.065, 8.299, -5.915], [-2.104, 4.15, -5.923], [-2.041, 8.314, -5.91], [-2.077, 10.385, -4.323], [-2.077, 14.54, -4.323], [-6.231, 10.385, -4.323], [2.077, 6.231, -4.323], [2.077, 10.385, -4.323], [-2.077, 6.231, -4.323], [0.0, 10.385, -2.726], [-4.154, 6.231, -2.726], [-4.154, 10.385, -2.726], [-4.154, 14.54, -2.726], [0.0, 2.077, -2.726], [0.0, 6.231, -2.726], [0.0, 12.462, -1.363], [-4.154, 8.308, -1.363], [-4.154, 12.462, -1.363], [0.0, 0.0, -1.363], [0.0, 4.154, -1.363], [0.0, 8.308, -1.363], [-2.077, 12.462, 0.0], [-6.231, 8.308, 0.0], [2.077, 4.154, 0.0], [2.077, 8.308, 0.0], [-2.077, 4.154, 0.0], [-2.077, 8.308, 0.0], [-2.077, 10.385, 1.597], [-2.077, 14.54, 1.597], [-6.231, 10.385, 1.597], [2.077, 6.231, 1.597], [2.077, 10.385, 1.597], [-2.077, 6.231, 1.597], [0.0, 10.385, 3.195], [-4.154, 6.231, 3.195], [-4.154, 10.385, 3.195], [-4.154, 14.54, 3.195], [0.0, 2.077, 3.195], [0.0, 6.231, 3.195], [0.0, 12.462, 4.557], [-4.154, 8.308, 4.557], [-4.154, 12.462, 4.557], [0.0, 0.0, 4.557], [0.0, 4.154, 4.557], [0.0, 8.308, 4.557], [-2.079, 12.459, 5.918], [-6.227, 8.297, 5.938], [2.072, 4.117, 5.912], [2.074, 8.333, 5.897], [-2.074, 4.166, 5.938], [-2.074, 8.301, 5.92], [2.057, 6.233, 7.435], [-2.06, 10.379, 7.514], [2.068, 10.386, 7.535], [-2.077, 14.518, 7.545], [-2.056, 6.248, 7.558], [-6.222, 10.367, 7.559], [-4.228, 14.499, 9.074], [-0.016, 2.051, 9.133], [-4.146, 6.145, 9.14], [0.071, 6.296, 9.126], [-4.11, 10.38, 9.144], [-0.01, 10.365, 9.16], [0.002, 4.199, 10.43], [4.036, 8.227, 10.45], [-4.215, 8.255, 10.435], [-4.166, 12.469, 10.505], [-0.04, 8.329, 10.556], [-4.061, 4.066, 10.604], [-2.075, 13.07, 11.708], [-6.236, 12.013, 11.753], [-6.344, 8.335, 11.82], [-2.146, 7.908, 11.852], [-1.944, 4.24, 11.898], [2.116, 8.892, 12.005], [-0.074, 8.402, 13.118], [-4.367, 16.206, 13.139], [-5.898, 6.54, 13.195], [-6.551, 10.158, 13.229], [0.793, 4.959, 13.244], [-1.278, 2.486, 13.241], [-0.966, 11.811, 13.294], [-1.896, 6.075, 13.298], [-3.585, 12.61, 13.397], [-2.69, 9.441, 13.449], [1.684, 7.013, 13.973], [0.714, 10.416, 14.14], [-4.045, 5.448, 14.134], [-4.874, 8.7, 14.117], [-5.777, 12.077, 14.3], [-0.879, 4.457, 14.748], [-3.423, 14.59, 14.706], [0.06, 1.27, 14.763], [-1.623, 7.898, 14.829], [-2.513, 11.249, 14.903], [0.584, 8.493, 15.726], [-5.284, 6.866, 15.735], [-6.096, 10.126, 15.781], [3.212, 7.57, 15.762], [-0.283, 11.887, 15.796], [1.348, 5.24, 15.795], [-1.75, 2.495, 15.814], [-2.511, 5.878, 15.848], [-4.187, 12.631, 15.884], [-3.341, 9.221, 15.898], [-1.094, 9.857, 16.842], [-1.968, 13.219, 16.832], [-6.994, 8.171, 16.79], [0.509, 3.205, 16.803], [-0.311, 6.54, 16.841], [-3.66, 7.349, 17.381], [-4.483, 10.686, 17.397], [-5.335, 14.046, 17.406], [2.154, 9.004, 17.394], [-2.793, 4.023, 17.388], [-0.038, 8.388, 18.401], [-0.858, 11.731, 18.396], [-5.861, 6.762, 18.384], [-6.693, 10.049, 18.373], [0.786, 5.057, 18.396], [-2.766, 9.343, 18.431], [-3.62, 12.679, 18.424], [3.867, 7.704, 18.426], [-1.107, 2.684, 18.418], [-1.946, 6.026, 18.424], [0.827, 10.379, 19.445], [-4.162, 5.409, 19.434], [-4.986, 8.729, 19.43], [-5.826, 12.035, 19.434], [1.657, 7.052, 19.45], [-1.665, 7.892, 20.016], [-2.495, 11.215, 19.991], [-3.325, 14.55, 20.0], [0.003, 1.242, 20.014], [-0.842, 4.563, 20.008], [0.548, 8.51, 21.018], [-0.293, 11.843, 21.001], [-5.264, 6.867, 21.015], [-6.097, 10.171, 21.014], [1.381, 5.182, 21.019], [-3.373, 9.233, 21.044], [-4.193, 12.558, 21.023], [3.284, 7.563, 21.052], [-1.698, 2.582, 21.043], [-2.539, 5.917, 21.045], [-1.16, 9.858, 22.036], [-1.981, 13.184, 22.042], [-6.961, 8.191, 22.064], [0.509, 3.201, 22.051], [-0.322, 6.531, 22.059], [-3.653, 7.383, 22.633], [-4.488, 10.697, 22.619], [-5.292, 13.997, 22.613], [2.182, 9.018, 22.619], [-2.822, 4.03, 22.605], [-0.027, 8.429, 23.625], [-0.894, 11.702, 23.632], [-5.857, 6.729, 23.65], [-6.685, 10.068, 23.64], [0.806, 5.07, 23.624], [-2.789, 9.396, 23.662], [-3.592, 12.658, 23.658], [3.885, 7.668, 23.671], [-1.117, 2.693, 23.666], [-1.965, 6.017, 23.659], [0.826, 10.42, 24.664], [-4.149, 5.356, 24.633], [-5.003, 8.714, 24.705], [-5.78, 12.068, 24.679], [1.677, 7.063, 24.635], [-1.707, 7.903, 25.171], [-2.493, 11.271, 25.286], [-3.331, 14.466, 25.255], [-0.013, 1.257, 25.234], [-0.831, 4.544, 25.2]]}}, {"contact_face": "(001)", "contact_strains_percent": [1.3, -7.0], "area_angstrom2": 103.5, "formula": "As54Ga24Ge60In26Ni72", "electron_barrier_eV": 0.0, "hole_barrier_eV": 0.52, "interface_energy_J_per_m2": 1.16, "k_mesh": [4, 2, 1], "largest_force_eV_per_angstrom": 0.093, "relaxation_settled": true, "thickest_mixed_layer_angstrom": 0.0, "contact_atoms": 132, "contact_atoms_over_3.6_angstrom_from_the_semiconductors": 85, "structure_from_the_learned_potential": {"lattice_angstrom": [[8.308, 0.0, 0.0], [0.0, 12.462, 0.0], [-1.504, -4.806, 41.901]], "species": ["Ni", "Ni", "Ni", "Ni", "Ni", "Ni", "Ge", "Ge", "Ge", "Ge", "Ge", "Ge", "Ge", "Ge", "Ge", "Ge", "Ge", "Ge", "Ni", "Ni", "Ni", "Ni", "Ni", "Ni", "Ni", "Ni", "Ni", "Ni", "Ni", "Ni", "As", "As", "As", "As", "As", "As", "In", "In", "In", "In", "In", "In", "In", "As", "As", "As", "As", "As", "As", "Ga", "Ga", "Ga", "Ga", "Ga", "Ga", "As", "As", "As", "As", "As", "As", "In", "In", "In", "In", "In", "In", "As", "As", "As", "As", "As", "As", "Ga", "Ga", "Ga", "Ga", "Ga", "Ga", "As", "As", "As", "As", "As", "As", "In", "In", "In", "In", "In", "In", "As", "As", "As", "As", "As", "As", "Ga", "Ga", "Ga", "Ga", "Ga", "Ga", "As", "As", "As", "As", "As", "As", "In", "In", "In", "In", "In", "In", "As", "As", "As", "As", "As", "As", "Ga", "Ga", "Ga", "Ga", "As", "In", "Ga", "Ga", "As", "As", "As", "As", "As", "Ni", "Ni", "Ni", "Ni", "Ni", "Ni", "Ni", "Ni", "Ni", "Ni", "Ni", "Ni", "Ge", "Ge", "Ge", "Ge", "Ge", "Ge", "Ge", "Ge", "Ge", "Ge", "Ge", "Ge", "Ni", "Ni", "Ni", "Ni", "Ni", "Ni", "Ni", "Ni", "Ni", "Ni", "Ni", "Ni", "Ge", "Ge", "Ge", "Ge", "Ge", "Ge", "Ge", "Ge", "Ge", "Ge", "Ge", "Ge", "Ni", "Ni", "Ni", "Ni", "Ni", "Ni", "Ni", "Ni", "Ni", "Ni", "Ni", "Ni", "Ge", "Ge", "Ge", "Ge", "Ge", "Ge", "Ge", "Ge", "Ge", "Ge", "Ge", "Ge", "Ni", "Ni", "Ni", "Ni", "Ni", "Ni", "Ni", "Ni", "Ni", "Ni", "Ni", "Ni", "Ge", "Ge", "Ge", "Ge", "Ge", "Ge", "Ge", "Ge", "Ge", "Ge", "Ge", "Ge", "Ni", "Ni", "Ni", "Ni", "Ni", "Ni"], "cartesian_positions_angstrom": [[3.425, 4.286, -16.181], [6.209, 8.444, -16.167], [0.632, 0.134, -16.142], [0.722, 6.256, -16.028], [3.511, 10.398, -16.032], [6.224, 2.128, -15.987], [2.895, 6.471, -15.245], [5.679, 10.622, -15.203], [5.542, 4.324, -15.125], [2.728, 0.048, -15.107], [8.389, 2.264, -15.111], [8.307, 8.403, -15.062], [2.589, 9.157, -14.172], [8.36, 11.508, -14.142], [8.105, 5.053, -14.134], [2.842, 3.303, -14.149], [5.289, 0.882, -14.121], [5.634, 7.425, -14.171], [1.917, 5.415, -13.376], [5.065, 3.026, -13.202], [4.691, 9.582, -13.316], [2.238, 11.292, -13.104], [7.389, 1.26, -13.176], [7.762, 7.195, -13.04], [3.608, 7.176, -13.102], [3.12, 1.248, -13.062], [6.332, 11.405, -13.045], [6.005, 5.386, -12.999], [0.869, 3.007, -12.955], [0.574, 9.438, -12.939], [3.884, 4.89, -12.201], [4.237, 11.822, -12.132], [1.068, 0.744, -12.042], [6.719, 9.251, -12.072], [7.058, 3.392, -12.014], [1.536, 7.403, -11.987], [4.27, 8.356, -10.889], [1.678, 10.447, -10.647], [6.656, 6.09, -10.603], [1.976, 2.678, -10.294], [6.336, 1.574, -10.162], [6.254, 11.142, -10.025], [2.106, 5.599, -9.967], [3.956, 10.336, -8.849], [4.393, 6.28, -8.783], [4.119, 2.1, -8.813], [-0.018, 6.17, -8.553], [8.332, 10.442, -8.591], [0.05, 2.086, -8.554], [0.073, 0.035, -7.214], [8.252, 4.111, -7.188], [8.308, 8.319, -7.287], [4.111, 12.515, -7.382], [4.198, 4.133, -7.359], [4.159, 8.317, -7.335], [6.214, -0.009, -5.964], [6.185, 4.152, -5.885], [6.223, 8.322, -5.937], [2.132, 12.456, -5.895], [2.105, 4.164, -5.944], [2.092, 8.303, -5.94], [6.231, 10.385, -4.323], [6.231, 2.077, -4.323], [6.231, 6.231, -4.323], [2.077, 10.385, -4.323], [2.077, 2.077, -4.323], [2.077, 6.231, -4.323], [0.0, 10.385, -2.726], [8.308, 2.077, -2.726], [8.308, 6.231, -2.726], [4.154, 10.385, -2.726], [4.154, 2.077, -2.726], [4.154, 6.231, -2.726], [0.0, 0.0, -1.363], [8.308, 4.154, -1.363], [8.308, 8.308, -1.363], [4.154, 12.462, -1.363], [4.154, 4.154, -1.363], [4.154, 8.308, -1.363], [6.231, 0.0, 0.0], [6.231, 4.154, 0.0], [6.231, 8.308, 0.0], [2.077, 12.462, 0.0], [2.077, 4.154, 0.0], [2.077, 8.308, 0.0], [6.231, 10.385, 1.597], [6.231, 2.077, 1.597], [6.231, 6.231, 1.597], [2.077, 10.385, 1.597], [2.077, 2.077, 1.597], [2.077, 6.231, 1.597], [0.0, 10.385, 3.195], [8.308, 2.077, 3.195], [8.308, 6.231, 3.195], [4.154, 10.385, 3.195], [4.154, 2.077, 3.195], [4.154, 6.231, 3.195], [0.0, 0.0, 4.557], [8.308, 4.154, 4.557], [8.308, 8.308, 4.557], [4.154, 12.462, 4.557], [4.154, 4.154, 4.557], [4.154, 8.308, 4.557], [6.226, -0.06, 5.89], [6.225, 4.111, 5.997], [6.274, 8.221, 5.92], [2.078, 12.493, 5.95], [2.039, 4.26, 5.9], [2.09, 8.321, 5.935], [6.432, 10.312, 7.435], [1.959, 2.205, 7.444], [2.227, 10.395, 7.527], [6.1, 1.941, 7.526], [1.941, 6.284, 7.591], [6.364, 6.214, 7.637], [4.127, 6.084, 9.024], [4.398, 10.201, 9.036], [8.166, 2.228, 9.063], [0.145, 10.431, 9.094], [3.939, 2.073, 9.13], [0.048, 6.554, 9.462], [0.487, 0.156, 10.073], [4.103, 8.133, 10.254], [4.418, 4.131, 10.415], [0.08, 8.687, 10.878], [2.842, 0.628, 10.893], [7.002, 3.428, 11.189], [4.458, 11.269, 11.261], [0.011, 5.706, 11.881], [2.597, 9.435, 12.033], [5.384, 1.4, 12.182], [5.601, 7.958, 12.184], [2.805, 3.923, 12.266], [8.251, 12.128, 12.381], [3.163, 1.663, 13.003], [0.52, 9.858, 13.04], [6.019, 5.789, 13.086], [0.648, 3.552, 13.078], [6.091, 11.848, 13.102], [7.68, 7.68, 13.101], [3.54, 7.588, 13.191], [4.565, 9.902, 13.324], [4.853, 3.449, 13.436], [1.826, 5.742, 13.438], [1.978, 11.843, 13.491], [7.276, 1.65, 13.514], [6.792, 9.813, 14.235], [1.215, 1.539, 14.268], [1.418, 7.907, 14.239], [4.036, 5.558, 14.259], [4.103, 12.124, 14.321], [6.955, 3.893, 14.321], [6.785, 6.656, 15.165], [3.86, 2.374, 15.254], [1.076, 10.661, 15.267], [1.143, 4.448, 15.281], [3.969, 8.664, 15.27], [6.631, 0.28, 15.3], [6.077, 2.533, 16.088], [3.257, 10.838, 16.114], [0.613, 6.65, 16.137], [0.493, 0.432, 16.206], [6.093, 8.728, 16.216], [3.291, 4.578, 16.239], [4.754, 6.626, 16.405], [4.653, 0.448, 16.558], [1.941, 8.729, 16.475], [7.455, 4.645, 16.56], [1.9, 2.494, 16.532], [7.426, 10.806, 16.516], [5.292, 4.443, 17.422], [5.245, 10.677, 17.398], [2.595, 6.562, 17.417], [8.03, 2.403, 17.412], [2.475, 0.281, 17.434], [8.094, 8.598, 17.412], [5.49, 7.82, 18.357], [5.53, 1.688, 18.342], [2.727, 9.956, 18.341], [0.03, 5.851, 18.363], [2.738, 3.689, 18.4], [-0.054, 12.0, 18.389], [6.172, 5.637, 19.256], [6.064, 11.919, 19.228], [3.33, 7.772, 19.282], [0.55, 3.621, 19.246], [3.362, 1.484, 19.248], [0.573, 9.808, 19.283], [4.732, 3.589, 19.654], [4.71, 9.824, 19.611], [1.996, 5.666, 19.633], [7.488, 1.519, 19.636], [1.935, 11.89, 19.657], [7.489, 7.754, 19.628], [4.167, 5.811, 20.495], [4.118, 12.02, 20.543], [1.355, 7.87, 20.544], [6.914, 3.73, 20.552], [1.36, 1.652, 20.495], [6.87, 9.948, 20.509], [6.687, 6.526, 21.488], [6.648, 0.304, 21.451], [3.909, 8.632, 21.475], [1.135, 4.481, 21.464], [3.897, 2.353, 21.482], [1.111, 10.66, 21.505], [6.074, 8.733, 22.4], [6.072, 2.514, 22.36], [3.29, 10.823, 22.385], [0.537, 6.681, 22.396], [3.317, 4.584, 22.342], [0.521, 0.426, 22.346], [4.671, 6.678, 22.686], [4.708, 0.412, 22.765], [1.944, 8.719, 22.761], [7.498, 4.57, 22.777], [1.886, 2.526, 22.686], [7.394, 10.84, 22.69], [5.31, 4.516, 23.613], [5.265, 10.656, 23.688], [2.534, 6.516, 23.662], [8.049, 2.346, 23.653], [2.519, 0.356, 23.599], [8.081, 8.698, 23.655], [5.425, 7.808, 24.605], [5.557, 1.658, 24.59], [2.741, 9.965, 24.597], [0.015, 5.84, 24.6], [2.682, 3.665, 24.568], [-0.093, 11.951, 24.577], [6.204, 5.613, 25.56], [6.049, 11.909, 25.545], [3.239, 7.786, 25.546], [0.463, 3.64, 25.497], [3.41, 1.494, 25.498], [0.625, 9.783, 25.634]]}, "structure_relaxed_in_r2scan": {"lattice_angstrom": [[8.308, 0.0, 0.0], [0.0, 12.462, 0.0], [-1.504, -4.806, 41.954]], "species": ["Ni", "Ni", "Ni", "Ni", "Ni", "Ni", "Ge", "Ge", "Ge", "Ge", "Ge", "Ge", "Ge", "Ge", "Ge", "Ge", "Ge", "Ge", "Ni", "Ni", "Ni", "Ni", "Ni", "Ni", "Ni", "Ni", "Ni", "Ni", "Ni", "Ni", "As", "As", "As", "As", "As", "As", "In", "In", "In", "In", "In", "In", "In", "As", "As", "As", "As", "As", "As", "Ga", "Ga", "Ga", "Ga", "Ga", "Ga", "As", "As", "As", "As", "As", "As", "In", "In", "In", "In", "In", "In", "As", "As", "As", "As", "As", "As", "Ga", "Ga", "Ga", "Ga", "Ga", "Ga", "As", "As", "As", "As", "As", "As", "In", "In", "In", "In", "In", "In", "As", "As", "As", "As", "As", "As", "Ga", "Ga", "Ga", "Ga", "Ga", "Ga", "As", "As", "As", "As", "As", "As", "In", "In", "In", "In", "In", "In", "As", "As", "As", "As", "As", "As", "Ga", "Ga", "Ga", "Ga", "As", "In", "Ga", "Ga", "As", "As", "As", "As", "As", "Ni", "Ni", "Ni", "Ni", "Ni", "Ni", "Ni", "Ni", "Ni", "Ni", "Ni", "Ni", "Ge", "Ge", "Ge", "Ge", "Ge", "Ge", "Ge", "Ge", "Ge", "Ge", "Ge", "Ge", "Ni", "Ni", "Ni", "Ni", "Ni", "Ni", "Ni", "Ni", "Ni", "Ni", "Ni", "Ni", "Ge", "Ge", "Ge", "Ge", "Ge", "Ge", "Ge", "Ge", "Ge", "Ge", "Ge", "Ge", "Ni", "Ni", "Ni", "Ni", "Ni", "Ni", "Ni", "Ni", "Ni", "Ni", "Ni", "Ni", "Ge", "Ge", "Ge", "Ge", "Ge", "Ge", "Ge", "Ge", "Ge", "Ge", "Ge", "Ge", "Ni", "Ni", "Ni", "Ni", "Ni", "Ni", "Ni", "Ni", "Ni", "Ni", "Ni", "Ni", "Ge", "Ge", "Ge", "Ge", "Ge", "Ge", "Ge", "Ge", "Ge", "Ge", "Ge", "Ge", "Ni", "Ni", "Ni", "Ni", "Ni", "Ni"], "cartesian_positions_angstrom": [[3.334, 4.334, -16.198], [6.149, 8.462, -16.199], [0.556, 0.164, -16.156], [0.768, 6.219, -16.099], [3.55, 10.369, -16.076], [6.276, 2.081, -16.024], [2.911, 6.528, -15.272], [5.701, 10.641, -15.209], [5.464, 4.254, -15.153], [2.672, -0.005, -15.126], [8.407, 2.313, -15.104], [8.252, 8.338, -15.084], [2.582, 9.169, -14.21], [8.363, 11.526, -14.14], [8.133, 5.075, -14.165], [2.872, 3.33, -14.14], [5.313, 0.868, -14.106], [5.644, 7.439, -14.182], [1.931, 5.434, -13.376], [5.099, 3.011, -13.162], [4.65, 9.598, -13.313], [2.235, 11.279, -13.094], [7.373, 1.287, -13.148], [7.779, 7.182, -13.01], [3.609, 7.194, -13.101], [3.138, 1.255, -13.095], [6.357, 11.349, -13.01], [6.038, 5.379, -13.045], [0.9, 3.013, -12.941], [0.566, 9.432, -12.966], [3.929, 4.905, -12.212], [4.223, 11.836, -12.133], [1.083, 0.752, -12.061], [6.712, 9.193, -12.076], [7.098, 3.434, -11.998], [1.536, 7.4, -11.948], [4.28, 8.352, -10.898], [1.678, 10.4, -10.671], [6.663, 6.173, -10.644], [1.956, 2.673, -10.301], [6.307, 1.609, -10.162], [6.27, 11.186, -10.079], [2.113, 5.577, -9.953], [3.97, 10.338, -8.853], [4.4, 6.271, -8.758], [4.098, 2.109, -8.795], [-0.033, 6.178, -8.552], [8.332, 10.434, -8.606], [0.032, 2.091, -8.545], [0.06, 0.025, -7.224], [8.239, 4.118, -7.188], [8.309, 8.319, -7.286], [4.102, 12.513, -7.379], [4.179, 4.138, -7.347], [4.171, 8.319, -7.335], [6.204, -0.008, -5.963], [6.173, 4.15, -5.879], [6.231, 8.322, -5.927], [2.12, 12.458, -5.894], [2.091, 4.163, -5.933], [2.093, 8.306, -5.941], [6.231, 10.385, -4.323], [6.231, 2.077, -4.323], [6.231, 6.231, -4.323], [2.077, 10.385, -4.323], [2.077, 2.077, -4.323], [2.077, 6.231, -4.323], [0.0, 10.385, -2.726], [8.308, 2.077, -2.726], [8.308, 6.231, -2.726], [4.154, 10.385, -2.726], [4.154, 2.077, -2.726], [4.154, 6.231, -2.726], [0.0, 0.0, -1.363], [8.308, 4.154, -1.363], [8.308, 8.308, -1.363], [4.154, 12.462, -1.363], [4.154, 4.154, -1.363], [4.154, 8.308, -1.363], [6.231, 0.0, 0.0], [6.231, 4.154, 0.0], [6.231, 8.308, 0.0], [2.077, 12.462, 0.0], [2.077, 4.154, 0.0], [2.077, 8.308, 0.0], [6.231, 10.385, 1.597], [6.231, 2.077, 1.597], [6.231, 6.231, 1.597], [2.077, 10.385, 1.597], [2.077, 2.077, 1.597], [2.077, 6.231, 1.597], [0.0, 10.385, 3.195], [8.308, 2.077, 3.195], [8.308, 6.231, 3.195], [4.154, 10.385, 3.195], [4.154, 2.077, 3.195], [4.154, 6.231, 3.195], [0.0, 0.0, 4.557], [8.308, 4.154, 4.557], [8.308, 8.308, 4.557], [4.154, 12.462, 4.557], [4.154, 4.154, 4.557], [4.154, 8.308, 4.557], [6.223, -0.056, 5.883], [6.226, 4.128, 5.982], [6.266, 8.22, 5.91], [2.075, 12.512, 5.949], [2.043, 4.26, 5.89], [2.087, 8.328, 5.926], [6.424, 10.314, 7.431], [1.965, 2.222, 7.468], [2.223, 10.405, 7.524], [6.091, 1.952, 7.517], [1.932, 6.285, 7.58], [6.37, 6.221, 7.642], [4.119, 6.081, 8.994], [4.384, 10.185, 9.034], [8.146, 2.257, 9.054], [0.134, 10.457, 9.086], [3.959, 2.108, 9.136], [0.053, 6.556, 9.446], [0.488, 0.192, 10.071], [4.107, 8.107, 10.256], [4.452, 4.165, 10.442], [0.042, 8.704, 10.859], [2.832, 0.634, 10.874], [7.025, 3.422, 11.238], [4.481, 11.308, 11.234], [0.034, 5.682, 11.867], [2.541, 9.479, 12.035], [5.387, 1.371, 12.17], [5.565, 8.013, 12.217], [2.829, 3.919, 12.287], [8.254, 12.161, 12.378], [3.169, 1.651, 12.977], [0.439, 9.87, 13.03], [6.032, 5.765, 13.057], [0.669, 3.539, 13.083], [6.096, 11.814, 13.092], [7.674, 7.653, 13.03], [3.498, 7.612, 13.182], [4.488, 9.954, 13.283], [4.872, 3.425, 13.45], [1.827, 5.757, 13.416], [2.013, 11.764, 13.404], [7.277, 1.644, 13.497], [6.721, 9.771, 14.244], [1.227, 1.498, 14.268], [1.375, 7.913, 14.213], [4.037, 5.57, 14.253], [4.097, 12.158, 14.327], [6.982, 3.91, 14.325], [6.8, 6.645, 15.144], [3.864, 2.376, 15.265], [1.07, 10.665, 15.242], [1.175, 4.451, 15.274], [4.003, 8.664, 15.263], [6.639, 0.27, 15.301], [6.094, 2.532, 16.068], [3.246, 10.832, 16.1], [0.618, 6.661, 16.143], [0.493, 0.426, 16.217], [6.116, 8.706, 16.248], [3.319, 4.587, 16.25], [4.774, 6.63, 16.382], [4.651, 0.441, 16.572], [1.944, 8.722, 16.419], [7.492, 4.638, 16.57], [1.912, 2.506, 16.537], [7.42, 10.799, 16.485], [5.317, 4.442, 17.424], [5.24, 10.664, 17.383], [2.617, 6.57, 17.423], [8.031, 2.379, 17.421], [2.47, 0.272, 17.43], [8.125, 8.616, 17.422], [5.467, 7.8, 18.371], [5.533, 1.707, 18.335], [2.688, 9.942, 18.331], [0.038, 5.872, 18.375], [2.742, 3.697, 18.409], [-0.092, 11.989, 18.394], [6.186, 5.628, 19.274], [6.016, 11.926, 19.231], [3.317, 7.765, 19.316], [0.542, 3.622, 19.24], [3.367, 1.464, 19.251], [0.553, 9.81, 19.334], [4.74, 3.577, 19.657], [4.684, 9.812, 19.571], [1.998, 5.66, 19.636], [7.467, 1.511, 19.655], [1.912, 11.884, 19.64], [7.482, 7.76, 19.607], [4.169, 5.803, 20.484], [4.089, 12.003, 20.571], [1.337, 7.868, 20.568], [6.926, 3.742, 20.574], [1.352, 1.657, 20.476], [6.82, 9.932, 20.514], [6.744, 6.54, 21.5], [6.632, 0.285, 21.466], [3.938, 8.647, 21.494], [1.138, 4.475, 21.472], [3.917, 2.347, 21.491], [1.143, 10.666, 21.525], [6.092, 8.727, 22.476], [6.093, 2.511, 22.375], [3.304, 10.817, 22.448], [0.579, 6.68, 22.455], [3.324, 4.6, 22.366], [0.517, 0.432, 22.352], [4.706, 6.668, 22.645], [4.7, 0.415, 22.808], [1.96, 8.731, 22.779], [7.51, 4.583, 22.814], [1.909, 2.514, 22.657], [7.41, 10.825, 22.658], [5.314, 4.514, 23.631], [5.299, 10.659, 23.719], [2.593, 6.541, 23.698], [8.086, 2.356, 23.66], [2.501, 0.347, 23.623], [8.112, 8.713, 23.702], [5.363, 7.735, 24.632], [5.575, 1.701, 24.618], [2.74, 9.992, 24.657], [0.024, 5.885, 24.648], [2.635, 3.619, 24.581], [-0.158, 11.88, 24.592], [6.225, 5.559, 25.598], [5.976, 11.958, 25.604], [3.194, 7.818, 25.642], [0.403, 3.686, 25.539], [3.438, 1.444, 25.521], [0.658, 9.734, 25.73]]}}, {"contact_face": "(011)", "contact_strains_percent": [3.3, -6.8], "area_angstrom2": 103.5, "formula": "As48Ga23Ge52In25Ni60", "electron_barrier_eV": -0.05, "hole_barrier_eV": 0.57, "interface_energy_J_per_m2": 1.12, "rough_electron_barriers_at_the_semiconductors_upper_and_lower_faces_from_the_field_in_its_middle_eV": [-0.14, 0.03], "k_mesh": [4, 2, 1], "largest_force_eV_per_angstrom": 0.071, "relaxation_settled": true, "thickest_mixed_layer_angstrom": 0.0, "contact_atoms": 112, "contact_atoms_over_3.6_angstrom_from_the_semiconductors": 65, "structure_from_the_learned_potential": {"lattice_angstrom": [[8.308, 0.0, 0.0], [0.0, 12.462, 0.0], [-1.948, 2.038, 37.789]], "species": ["Ni", "Ni", "Ni", "Ni", "Ni", "Ni", "Ge", "Ge", "Ge", "Ge", "Ge", "Ge", "Ge", "Ge", "Ge", "Ge", "Ge", "Ge", "Ni", "Ni", "Ni", "Ni", "Ni", "Ni", "Ni", "Ni", "Ni", "Ni", "Ni", "Ni", "As", "As", "As", "As", "As", "As", "In", "In", "In", "In", "In", "In", "In", "As", "As", "As", "As", "As", "As", "Ga", "Ga", "Ga", "Ga", "Ga", "Ga", "As", "As", "As", "As", "As", "As", "In", "In", "In", "In", "In", "In", "As", "As", "As", "As", "As", "As", "Ga", "Ga", "Ga", "Ga", "Ga", "Ga", "As", "As", "As", "As", "As", "As", "In", "In", "In", "In", "In", "In", "As", "As", "As", "As", "As", "As", "Ga", "Ga", "Ga", "Ga", "Ga", "Ga", "As", "As", "As", "As", "As", "As", "In", "In", "In", "In", "In", "In", "As", "As", "As", "As", "As", "As", "Ga", "Ga", "Ga", "Ga", "Ga", "Ge", "Ge", "Ge", "Ge", "Ni", "Ni", "Ni", "Ni", "Ni", "Ni", "Ni", "Ni", "Ni", "Ni", "Ni", "Ni", "Ge", "Ge", "Ge", "Ge", "Ge", "Ge", "Ge", "Ge", "Ge", "Ge", "Ge", "Ge", "Ni", "Ni", "Ni", "Ni", "Ni", "Ni", "Ni", "Ni", "Ni", "Ni", "Ni", "Ni", "Ge", "Ge", "Ge", "Ge", "Ge", "Ge", "Ge", "Ge", "Ge", "Ge", "Ge", "Ge", "Ni", "Ni", "Ni", "Ni", "Ni", "Ni", "Ni", "Ni", "Ni", "Ni", "Ni", "Ni", "Ge", "Ge", "Ge", "Ge", "Ge", "Ge", "Ge", "Ge", "Ge", "Ge", "Ge", "Ge", "Ni", "Ni", "Ni", "Ni", "Ni", "Ni"], "cartesian_positions_angstrom": [[0.505, 6.157, -16.088], [7.511, 1.95, -16.071], [3.276, 2.027, -16.083], [4.728, 6.086, -16.056], [6.046, 10.304, -16.028], [1.962, 10.269, -16.019], [5.426, 2.26, -15.199], [2.633, 6.429, -15.169], [5.66, 8.131, -15.118], [2.858, 12.368, -15.105], [8.189, 10.55, -15.076], [0.086, 4.04, -15.052], [8.184, 7.439, -14.093], [2.599, 3.352, -14.127], [0.153, 0.88, -14.1], [5.363, 11.646, -14.106], [5.712, 4.962, -14.119], [2.939, 9.139, -14.094], [3.62, 5.396, -13.25], [6.366, 1.212, -13.251], [5.143, 9.494, -13.196], [2.304, 1.214, -13.098], [0.878, 9.533, -13.086], [4.643, 2.951, -13.11], [3.178, 11.256, -13.07], [6.042, 7.088, -13.028], [7.788, 5.293, -12.996], [1.906, 7.159, -13.034], [0.533, 3.002, -12.955], [7.374, 11.279, -12.968], [4.02, 7.653, -12.14], [4.349, 0.702, -12.135], [1.163, 11.744, -12.003], [7.146, 9.07, -12.013], [6.74, 3.265, -11.992], [1.583, 5.042, -11.998], [4.112, 4.19, -10.863], [1.652, 1.956, -10.645], [6.636, 6.308, -10.619], [6.361, 10.968, -10.214], [2.015, 9.858, -10.23], [2.054, 6.966, -9.992], [6.218, 1.412, -9.96], [4.356, 6.182, -8.828], [3.912, 2.129, -8.812], [4.184, 10.397, -8.805], [-0.028, 6.281, -8.572], [8.339, 2.025, -8.567], [8.334, 10.392, -8.555], [0.071, -0.035, -7.199], [8.304, 4.155, -7.281], [8.251, 8.35, -7.21], [4.117, 12.437, -7.366], [4.142, 4.157, -7.335], [4.2, 8.356, -7.369], [6.215, 0.011, -5.954], [6.211, 4.143, -5.94], [6.188, 8.306, -5.894], [2.134, 12.463, -5.886], [2.084, 4.166, -5.934], [2.105, 8.296, -5.957], [6.231, 10.385, -4.323], [6.231, 2.077, -4.323], [6.231, 6.231, -4.323], [2.077, 10.385, -4.323], [2.077, 2.077, -4.323], [2.077, 6.231, -4.323], [0.0, 10.385, -2.726], [8.308, 2.077, -2.726], [8.308, 6.231, -2.726], [4.154, 10.385, -2.726], [4.154, 2.077, -2.726], [4.154, 6.231, -2.726], [0.0, 0.0, -1.363], [8.308, 4.154, -1.363], [8.308, 8.308, -1.363], [4.154, 12.462, -1.363], [4.154, 4.154, -1.363], [4.154, 8.308, -1.363], [6.231, 0.0, 0.0], [6.231, 4.154, 0.0], [6.231, 8.308, 0.0], [2.077, 12.462, 0.0], [2.077, 4.154, 0.0], [2.077, 8.308, 0.0], [6.231, 10.385, 1.597], [6.231, 2.077, 1.597], [6.231, 6.231, 1.597], [2.077, 10.385, 1.597], [2.077, 2.077, 1.597], [2.077, 6.231, 1.597], [0.0, 10.385, 3.195], [8.308, 2.077, 3.195], [8.308, 6.231, 3.195], [4.154, 10.385, 3.195], [4.154, 2.077, 3.195], [4.154, 6.231, 3.195], [0.0, 0.0, 4.557], [8.308, 4.154, 4.557], [8.308, 8.308, 4.557], [4.154, 12.462, 4.557], [4.154, 4.154, 4.557], [4.154, 8.308, 4.557], [6.229, -0.006, 5.94], [6.192, 4.14, 5.939], [6.271, 8.312, 5.952], [2.078, 12.446, 5.959], [2.022, 4.11, 5.946], [2.137, 8.342, 5.942], [2.606, 10.404, 7.562], [1.595, 2.032, 7.547], [5.893, 2.074, 7.526], [6.54, 10.386, 7.548], [2.076, 6.23, 7.467], [6.244, 6.218, 7.517], [0.512, 10.25, 9.07], [3.655, 2.186, 9.096], [4.146, 6.256, 9.069], [0.028, 6.174, 9.083], [7.73, 1.812, 9.367], [4.738, 10.686, 9.451], [0.482, 8.184, 10.369], [6.325, 12.447, 10.357], [3.691, 4.261, 10.377], [3.664, 7.157, 11.297], [0.608, 5.288, 11.306], [0.81, 11.21, 11.327], [3.469, 1.155, 11.334], [6.628, 2.88, 11.386], [5.936, 9.524, 11.394], [2.992, 11.443, 12.228], [4.558, 3.25, 12.369], [1.618, 7.422, 12.341], [7.108, 11.502, 12.372], [5.816, 7.391, 12.397], [0.361, 3.184, 12.443], [8.043, 9.147, 12.458], [2.649, 4.972, 12.433], [5.48, 0.891, 12.44], [1.388, 0.835, 12.399], [6.862, 4.928, 12.556], [4.017, 9.117, 12.664], [4.771, 5.436, 13.338], [1.896, 9.551, 13.34], [2.423, 2.804, 13.348], [7.624, 1.184, 13.384], [7.852, 6.938, 13.372], [4.994, 11.187, 13.415], [2.025, 6.298, 14.363], [7.53, 10.478, 14.43], [4.829, 2.113, 14.422], [2.261, 12.218, 14.378], [7.808, 3.9, 14.474], [5.013, 8.036, 14.492], [7.17, 8.309, 15.29], [1.67, 4.15, 15.27], [4.39, 12.452, 15.362], [5.698, 4.21, 15.269], [0.191, 0.064, 15.342], [2.9, 8.38, 15.271], [8.261, 6.009, 15.59], [2.739, 1.841, 15.562], [5.455, 10.165, 15.592], [6.837, 1.901, 15.589], [1.249, 10.231, 15.567], [4.016, 6.048, 15.587], [6.166, 6.326, 16.482], [0.669, 2.182, 16.494], [3.371, 10.489, 16.508], [0.871, 8.07, 16.495], [3.664, 3.886, 16.5], [6.428, 12.206, 16.514], [6.186, 3.252, 17.456], [0.653, 11.556, 17.487], [3.404, 7.424, 17.447], [0.94, 4.916, 17.464], [3.686, 0.772, 17.51], [6.459, 9.08, 17.478], [0.283, 9.396, 18.422], [3.069, 5.252, 18.396], [5.833, 1.088, 18.421], [7.168, 5.285, 18.399], [1.612, 1.128, 18.443], [4.382, 9.444, 18.416], [1.336, 7.064, 18.614], [4.119, 2.909, 18.638], [6.879, 11.219, 18.644], [8.212, 2.954, 18.63], [2.664, 11.263, 18.677], [5.426, 7.104, 18.631], [7.573, 7.403, 19.564], [2.043, 3.267, 19.568], [4.813, 11.562, 19.604], [2.302, 9.098, 19.595], [5.085, 4.947, 19.576], [7.839, 0.801, 19.615], [7.609, 4.292, 20.546], [2.073, 0.144, 20.573], [4.843, 8.459, 20.548], [2.319, 6.031, 20.549], [5.086, 1.849, 20.574], [7.862, 10.189, 20.574], [1.694, 10.455, 21.504], [4.479, 6.298, 21.478], [7.21, 2.135, 21.524], [0.228, 6.339, 21.51], [3.002, 2.183, 21.504], [5.795, 10.494, 21.546]]}, "structure_relaxed_in_r2scan": {"lattice_angstrom": [[8.308, 0.0, 0.0], [0.0, 12.462, 0.0], [-1.932, 2.042, 37.82]], "species": ["Ni", "Ni", "Ni", "Ni", "Ni", "Ni", "Ge", "Ge", "Ge", "Ge", "Ge", "Ge", "Ge", "Ge", "Ge", "Ge", "Ge", "Ge", "Ni", "Ni", "Ni", "Ni", "Ni", "Ni", "Ni", "Ni", "Ni", "Ni", "Ni", "Ni", "As", "As", "As", "As", "As", "As", "In", "In", "In", "In", "In", "In", "In", "As", "As", "As", "As", "As", "As", "Ga", "Ga", "Ga", "Ga", "Ga", "Ga", "As", "As", "As", "As", "As", "As", "In", "In", "In", "In", "In", "In", "As", "As", "As", "As", "As", "As", "Ga", "Ga", "Ga", "Ga", "Ga", "Ga", "As", "As", "As", "As", "As", "As", "In", "In", "In", "In", "In", "In", "As", "As", "As", "As", "As", "As", "Ga", "Ga", "Ga", "Ga", "Ga", "Ga", "As", "As", "As", "As", "As", "As", "In", "In", "In", "In", "In", "In", "As", "As", "As", "As", "As", "As", "Ga", "Ga", "Ga", "Ga", "Ga", "Ge", "Ge", "Ge", "Ge", "Ni", "Ni", "Ni", "Ni", "Ni", "Ni", "Ni", "Ni", "Ni", "Ni", "Ni", "Ni", "Ge", "Ge", "Ge", "Ge", "Ge", "Ge", "Ge", "Ge", "Ge", "Ge", "Ge", "Ge", "Ni", "Ni", "Ni", "Ni", "Ni", "Ni", "Ni", "Ni", "Ni", "Ni", "Ni", "Ni", "Ge", "Ge", "Ge", "Ge", "Ge", "Ge", "Ge", "Ge", "Ge", "Ge", "Ge", "Ge", "Ni", "Ni", "Ni", "Ni", "Ni", "Ni", "Ni", "Ni", "Ni", "Ni", "Ni", "Ni", "Ge", "Ge", "Ge", "Ge", "Ge", "Ge", "Ge", "Ge", "Ge", "Ge", "Ge", "Ge", "Ni", "Ni", "Ni", "Ni", "Ni", "Ni"], "cartesian_positions_angstrom": [[0.501, 6.134, -16.127], [7.479, 1.943, -16.116], [3.263, 2.002, -16.106], [4.696, 6.069, -16.086], [6.035, 10.281, -16.017], [1.93, 10.261, -16.037], [5.418, 2.264, -15.183], [2.612, 6.431, -15.173], [5.666, 8.1, -15.152], [2.873, 12.339, -15.132], [8.176, 10.555, -15.062], [0.094, 4.027, -15.074], [8.206, 7.412, -14.111], [2.615, 3.343, -14.152], [0.119, 0.894, -14.114], [5.369, 11.668, -14.103], [5.716, 4.964, -14.152], [2.944, 9.132, -14.111], [3.638, 5.398, -13.254], [6.366, 1.23, -13.176], [5.168, 9.492, -13.242], [2.273, 1.21, -13.122], [0.906, 9.535, -13.078], [4.638, 2.959, -13.081], [3.172, 11.247, -13.074], [6.067, 7.077, -13.048], [7.781, 5.272, -12.982], [1.914, 7.144, -13.011], [0.534, 3.008, -12.967], [7.353, 11.268, -12.947], [4.063, 7.674, -12.164], [4.299, 0.692, -12.148], [1.154, 11.753, -12.014], [7.165, 9.06, -12.014], [6.753, 3.283, -11.95], [1.583, 5.036, -11.988], [4.09, 4.207, -10.873], [1.644, 2.001, -10.676], [6.656, 6.265, -10.649], [6.364, 10.972, -10.232], [2.016, 9.863, -10.229], [2.039, 7.014, -10.021], [6.233, 1.383, -9.969], [4.346, 6.188, -8.83], [3.923, 2.123, -8.801], [4.19, 10.403, -8.799], [-0.033, 6.272, -8.57], [8.357, 2.036, -8.559], [8.333, 10.402, -8.546], [0.071, -0.026, -7.196], [8.3, 4.157, -7.274], [8.252, 8.345, -7.219], [4.121, 12.441, -7.362], [4.137, 4.159, -7.339], [4.205, 8.362, -7.369], [6.214, 0.01, -5.942], [6.208, 4.147, -5.933], [6.191, 8.308, -5.891], [2.135, 12.462, -5.881], [2.078, 4.166, -5.927], [2.106, 8.3, -5.954], [6.231, 10.385, -4.323], [6.231, 2.077, -4.323], [6.231, 6.231, -4.323], [2.077, 10.385, -4.323], [2.077, 2.077, -4.323], [2.077, 6.231, -4.323], [0.0, 10.385, -2.726], [8.308, 2.077, -2.726], [8.308, 6.231, -2.726], [4.154, 10.385, -2.726], [4.154, 2.077, -2.726], [4.154, 6.231, -2.726], [0.0, 0.0, -1.363], [8.308, 4.154, -1.363], [8.308, 8.308, -1.363], [4.154, 12.462, -1.363], [4.154, 4.154, -1.363], [4.154, 8.308, -1.363], [6.231, 0.0, 0.0], [6.231, 4.154, 0.0], [6.231, 8.308, 0.0], [2.077, 12.462, 0.0], [2.077, 4.154, 0.0], [2.077, 8.308, 0.0], [6.231, 10.385, 1.597], [6.231, 2.077, 1.597], [6.231, 6.231, 1.597], [2.077, 10.385, 1.597], [2.077, 2.077, 1.597], [2.077, 6.231, 1.597], [0.0, 10.385, 3.195], [8.308, 2.077, 3.195], [8.308, 6.231, 3.195], [4.154, 10.385, 3.195], [4.154, 2.077, 3.195], [4.154, 6.231, 3.195], [0.0, 0.0, 4.557], [8.308, 4.154, 4.557], [8.308, 8.308, 4.557], [4.154, 12.462, 4.557], [4.154, 4.154, 4.557], [4.154, 8.308, 4.557], [6.227, -0.006, 5.941], [6.188, 4.141, 5.928], [6.268, 8.302, 5.936], [2.075, 12.44, 5.945], [2.026, 4.112, 5.938], [2.13, 8.344, 5.936], [2.644, 10.402, 7.568], [1.553, 2.03, 7.539], [5.868, 2.086, 7.534], [6.546, 10.361, 7.548], [2.068, 6.229, 7.486], [6.234, 6.213, 7.531], [0.529, 10.268, 9.065], [3.623, 2.163, 9.081], [4.14, 6.282, 9.083], [0.01, 6.153, 9.085], [7.723, 1.816, 9.342], [4.75, 10.713, 9.427], [0.52, 8.182, 10.353], [6.354, 12.444, 10.348], [3.709, 4.251, 10.365], [3.669, 7.178, 11.316], [0.577, 5.299, 11.321], [0.806, 11.191, 11.336], [3.476, 1.152, 11.328], [6.62, 2.881, 11.402], [5.935, 9.53, 11.402], [2.984, 11.44, 12.214], [4.559, 3.26, 12.357], [1.61, 7.407, 12.313], [7.097, 11.492, 12.346], [5.835, 7.4, 12.389], [0.367, 3.189, 12.405], [8.043, 9.14, 12.459], [2.635, 4.974, 12.402], [5.491, 0.901, 12.412], [1.392, 0.835, 12.383], [6.836, 4.929, 12.577], [4.032, 9.133, 12.682], [4.739, 5.451, 13.341], [1.896, 9.536, 13.338], [2.421, 2.816, 13.335], [7.63, 1.188, 13.396], [7.861, 6.941, 13.382], [4.994, 11.205, 13.423], [2.003, 6.338, 14.37], [7.491, 10.52, 14.444], [4.834, 2.139, 14.427], [2.261, 12.198, 14.371], [7.832, 3.877, 14.463], [5.035, 8.014, 14.497], [7.179, 8.347, 15.295], [1.685, 4.179, 15.257], [4.383, 12.476, 15.354], [5.732, 4.22, 15.271], [0.216, 0.073, 15.368], [2.942, 8.41, 15.291], [8.214, 5.994, 15.587], [2.707, 1.838, 15.534], [5.402, 10.165, 15.604], [6.842, 1.885, 15.598], [1.216, 10.206, 15.553], [3.992, 6.024, 15.589], [6.14, 6.35, 16.497], [0.666, 2.204, 16.515], [3.331, 10.523, 16.523], [0.887, 8.039, 16.488], [3.679, 3.854, 16.497], [6.42, 12.196, 16.512], [6.197, 3.256, 17.461], [0.652, 11.569, 17.5], [3.41, 7.443, 17.454], [0.96, 4.914, 17.449], [3.692, 0.778, 17.503], [6.471, 9.066, 17.476], [0.294, 9.416, 18.417], [3.085, 5.275, 18.377], [5.838, 1.098, 18.429], [7.195, 5.29, 18.393], [1.631, 1.129, 18.466], [4.401, 9.453, 18.413], [1.334, 7.067, 18.623], [4.113, 2.907, 18.655], [6.861, 11.214, 18.639], [8.22, 2.945, 18.666], [2.658, 11.251, 18.704], [5.423, 7.086, 18.666], [7.578, 7.414, 19.563], [2.048, 3.277, 19.58], [4.806, 11.577, 19.628], [2.314, 9.079, 19.592], [5.097, 4.93, 19.564], [7.842, 0.788, 19.626], [7.611, 4.327, 20.562], [2.079, 0.166, 20.603], [4.842, 8.489, 20.567], [2.348, 6.008, 20.55], [5.115, 1.827, 20.588], [7.876, 10.176, 20.569], [1.703, 10.461, 21.512], [4.501, 6.315, 21.482], [7.225, 2.162, 21.557], [0.272, 6.343, 21.525], [3.046, 2.193, 21.528], [5.829, 10.497, 21.569]]}}], "notes_on_the_results": {"notes": ["in cells 1 and 2 the two interfaces together are rich in the semiconductor's anions, as the search could choose among a face's endings and add atoms; a real contact with fewer to draw on could have another barrier", "at electron barriers under 0.17 eV the Fermi level is inside r²SCAN's own conduction band, whose electrons may hold the barrier up", "the search could add or remove atoms at the chemical potentials given, as if from a reservoir, and the interface energy includes what that gained; had the two crystals been their only source, with pure elements left over or the alloy's proportions shifted, the same cells would give 1.44 J/m², or less if those elements reacted in turn", "along (001) this ordered alloy is a stack of pure planes, and the search tried only three of each face's four endings, so which parent compound's layer meets the contact, and a surplus of up to a plane, may come from that limit or from only a slight preference", "the calculated gap is 0.2 to 0.4 eV narrower than the measured one"]}, "run_times": ["structure search with the learned potential PET-MAD, 4 runs (208 to 236 atoms): 811 to 1,106 s each on 16 vCPUs (AMD EPYC, Intel Xeon).", "r²SCAN relaxation in our DFT code, 4 runs (208 to 236 atoms): 243 to 1,464 s each on 60 vCPUs (AMD EPYC, Intel Xeon).", "r²SCAN single point in our DFT code (235 atoms): 2,281 s on 60 vCPUs (Intel Xeon).", "r²SCAN single point in our DFT code, 3 runs (208 to 236 atoms): 206 to 231 s each on 60 vCPUs (AMD EPYC)."]}